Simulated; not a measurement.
{"formula": "Se2Cl2", "space_group": "P2_1/c", "property": "relaxed structure and formation energy", "method": {"name": "r²SCAN+rVV10", "program": "dft", "known_error": "On crystals of molecules or chains in our tests, it missed measured formation enthalpies by 0.07 eV per atom and volumes by 3% on average. Its competing phases and elements may have used any of our builds. Put on one zero, their energies agreed within 0.13 meV per atom in nine of ten, but about one magnetic run in fifty ended in another state."}, "notes": ["The hull is built from a list of measured and predicted phases of these elements, in the same method. Most of those were relaxed by a learned potential and then loosely by DFT, which in a few left the potential's cell as it was.", "The cohesive energy is relative to free atoms, and not to free molecules.", "A label such as Se1 counts that element's sites, in the structure's order.", "The formation energy is relative to trigonal Se and Cl₂ molecules.", "In a crystal of molecules, the gap in r²SCAN+rVV10 was typically 35 to 45% narrower than by G₀W₀ in our tests."], "values": {"formation_energy_eV_per_atom": -0.294, "energy_above_hull_meV_per_atom": 41, "cohesive_energy_eV_per_atom": 2.3, "band_gap_eV": 2.22, "gap_is_direct": false, "least_direct_gap_eV": 2.3, "density_g_per_cm3": 3.31, "volume_Å3_per_atom": 28.74, "magnetic_order": "none", "dimensions_of_bonding": 0, "is_polar": false, "nearest_neighbours_Å": {"Se–Se": 2.22, "Se–Cl": 2.25}, "neighbours": {"Se1": "1 Se at 2.22 Å and 1 Cl at 2.25 Å (Se–Se–Cl 105°)", "Se2": "1 Se at 2.22 Å and 1 Cl at 2.26 Å (Se–Se–Cl 105°)", "Cl1": "1 Se at 2.25 Å", "Cl2": "1 Se at 2.26 Å"}, "lowest_mixture_of_other_formulas": [{"formula": "Se3Cl2", "space_group": "P2_1/c", "share_of_atoms": 0.75, "formation_energy_eV_per_atom": -0.272, "structure_is_by_analogy": true}, {"formula": "SeCl4", "space_group": "C2/c", "share_of_atoms": 0.25, "formation_energy_eV_per_atom": -0.523, "structure_is_from": "the Materials Project"}], "energy_above_that_mixture_meV_per_atom": 41}, "measured": ["Measured at an unlisted temperature: a = 7.081 Å, b = 14.058 Å, c = 4.814 Å and β = 97.06° (Zeitschrift für Naturforschung B 38, 1, 1983; COD 7222751). The relaxed volume is 3.3% smaller. In the measured cell, the relaxed fractional coordinates put every atom within 0.09 Å of its measured place. One Se atom's nearest Cl in the measured crystal lies at 2.20 Å, and in the relaxed one those two lie 2.25 Å apart. Either the calculation or the measurement may be at fault, since published coordinates are often much less sure than the cell.", "Measured: volume 29.72 Å³/atom (diffraction)."], "structure": {"cell": {"a": 7.07, "b": 13.672, "c": 4.781, "beta": 95.64}, "sites": [["Se", "4e", 0.0996, 0.1418, 0.4204], ["Se", "4e", 0.2963, 0.0477, 0.6937], ["Cl", "4e", 0.169, 0.6461, 0.8629], ["Cl", "4e", 0.4474, 0.1498, 0.0121]], "relaxed_in": "r²SCAN+rVV10", "before_relaxation": {"source": "a measured one from the Crystallography Open Database", "space_group": "P2_1/c", "cell": {"a": 7.081, "b": 14.058, "c": 4.814, "beta": 97.06}, "sites": [["Se", "4e", 0.0919, 0.1429, 0.4324], ["Se", "4e", 0.2967, 0.0513, 0.7023], ["Cl", "4e", 0.1635, 0.645, 0.8487], ["Cl", "4e", 0.4451, 0.15, 0.0124]]}}, "notes_on_the_results": {"notes": ["DFT reaches this structure both by itself and after a learned potential has taken the relaxation's first steps. No distortion of lower symmetry was looked for, except any that an order of spins or orbitals brings, so the crystal may be unstable against one.", "The strongest bonds, judged by their lengths, form separate Se₂Cl₂ groups, and the shortest contact between those is Se–Cl at 3.17 Å.", "Another structure of this formula, one built by analogy in space group Aea2, lies 3 meV per atom below the crystal, which counts as a tie, and its volume is about 4% smaller.", "No moments survive from a start with parallel spins.", "The band gap is indirect, from a point near k = (0.44, 0, −0.44) to a point near k = (0.07, 0, −0.41). The least direct gap lies at a point near k = (0.06, 0, −0.46). Here k is in the reciprocal axes of the conventional cell."]}, "run_times": {"relaxation_and_ground_state": ["r²SCAN+rVV10 single point (16 atoms, 24 k-points, spin-polarised): 7 s on 16 vCPUs (AMD EPYC).", "r²SCAN+rVV10 single point (16 atoms, 20 k-points, spin-polarised): 23 s on 4 vCPUs (AMD EPYC).", "r²SCAN+rVV10 relaxation, 5 runs (16 atoms): from 8 s (20 k-points, 2 steps) to 17 s (24 k-points, 11 steps) on 16 vCPUs (AMD EPYC), summing to 58 s.", "r²SCAN+rVV10 single point with band energies, 3 runs (16 atoms, 20 k-points): from 8 s (bands at 14 k-points) to 16 s (bands at 103 k-points) on 16 vCPUs (AMD EPYC), summing to 35 s.", "Together these used 28 vCPU-minutes."]}}